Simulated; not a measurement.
{"series": "Core levels of the compounds MEt2, as free molecules", "what_changes": "the central atom M", "about": "These values are gathered from the members' own records, and the series may have further members that aren't given here. A pair of members is compared in the methods that have both. The methods disagree on it if two put it in opposite orders, each by more than any stated margin, and it's otherwise too close to tell if one is within that margin. Signs are counted likewise. A percentage is null where the mean size is within the margin. Agreement between methods doesn't show that they're right.", "quantities": [{"quantity": "C 1s binding energy from the vacuum level, in eV", "methods_and_checks": ["Plane-wave PAW DFT in VASP 6.6.1, as the difference of total energies with and without a core hole, corrected on a surface for the hole's periodic images. Each functional takes the same structure, which r²SCAN+rVV10 in our DFT code relaxed, mostly from a learned potential's proposal. Each element's binding energies are tied to one measured line, so the functionals' agreement on their size shows little, and it's their changes between members that test them. The runs have a frozen core, and on our test molecules r²SCAN's 2p shifts of Al, Si, P and S were on average 6 to 7% larger than all-electron PySCF's, by up to 0.6 eV, and some metals' were off by as large a share or more. A small shift whose initial- and final-state parts nearly cancel can be off by a larger one. A member with unlike atoms of an element gives the sort that its note names. Unless the quantity names an element, that atom can be of another element from one member to the next, as the one that binds comes first. Outside metals each face has its own zero, its vacuum level, so a change of binding energy between faces includes that of their potentials, and spectra wouldn't show it as it stands. Members can differ in their site and coverage, and their own records have the known errors."], "members": [{"member": "ZnEt2", "note": "1s of C bonded to 3 H and C; its sort is unchecked against measurements", "r²SCAN": 290.37, "HSE06": 290.37, "RPBE": 290.33, "PBEsol": 290.41}, {"member": "SeEt2", "note": "1s of C bonded to 3 H and C; its sort is unchecked against measurements", "r²SCAN": 290.67, "HSE06": 290.67, "RPBE": 290.61, "PBEsol": 290.68}, {"member": "TeEt2", "note": "1s of C bonded to 3 H and C; its sort is unchecked against measurements", "r²SCAN": 290.64, "HSE06": 290.64, "RPBE": 290.57, "PBEsol": 290.65}], "agreement": {"margin": 0.1, "all methods": {"on_each_member's_sign": {"agree": 3, "disagree": 0}, "on_each_pair's_order": {"agree": 2, "disagree": 0, "too_close_to_tell": 1}}, "HSE06 against r²SCAN": {"on_each_member's_sign": {"agree": 3, "disagree": 0}, "on_each_pair's_order": {"agree": 2, "disagree": 0, "too_close_to_tell": 1}, "mean_difference": 0.0, "mean_absolute_difference_as_percent_of_the_mean_size": 0.0, "mean_absolute_difference_in_changes_between_members_as_percent_of_their_mean_size": 0.0}, "RPBE against r²SCAN": {"on_each_member's_sign": {"agree": 3, "disagree": 0}, "on_each_pair's_order": {"agree": 2, "disagree": 0, "too_close_to_tell": 1}, "mean_difference": -0.0567, "mean_absolute_difference_as_percent_of_the_mean_size": 0.0, "mean_absolute_difference_in_changes_between_members_as_percent_of_their_mean_size": 10.0}, "PBEsol against r²SCAN": {"on_each_member's_sign": {"agree": 3, "disagree": 0}, "on_each_pair's_order": {"agree": 2, "disagree": 0, "too_close_to_tell": 1}, "mean_difference": 0.02, "mean_absolute_difference_as_percent_of_the_mean_size": 0.0, "mean_absolute_difference_in_changes_between_members_as_percent_of_their_mean_size": 10.0}}}]}